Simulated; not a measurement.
{"formula": "Pa2PuO7", "space_group": "R-3m", "property": "orbital make-up of the electronic states", "method": {"name": "r²SCAN, with Löwdin's projections of the states", "program": "our DFT code", "known_error": "In our tests on 61 crystals, our DFT code and VASP agreed within 0.05 eV on a centre and 1 point on a share nine times in ten, but another choice of orbitals often changes a share by 10 to 60% of itself, and typically moves a centre by 0.1 eV, or by 0.3 for an early metal's d and 0.7 for a metal's p."}, "notes": ["Our DFT code projects the states on free atoms' orbitals, made orthogonal by Löwdin's method, and our own script averages over energy, so counts and shares are approximate.", "A shell's centre is the mean energy of the middle 80% of its filled states, over all its element's atoms, and its marks are the means around their 10% and 90% points. Its count includes its share of the bonds, so a formally empty shell has one too.", "What a shell has below the lowest energy that is counted, as in the 2s bands of N, O and F, is left out, so its count can be short.", "Energies are from the valence-band top, and states are counted down to −12 eV. A shell may have gaps between its marks, so its centre is a mean and needn't be a level. Weight in a distant band can pull a mark far out, and the centre too.", "In reality the 5f states of Pa and Pu are much changed by spin–orbit coupling and by correlation, which are left out, so their figures are only a rough guide.", "The shares of the highest filled and the lowest empty state are means over any states that are degenerate with them. Those within 0.3 eV can differ, since a flatter band nearby can outweigh that state.", "The rest of the states lies in shells that aren't named, such as most elements' outer s, or in no orbital, as between the atoms. Most metals' empty p shells aren't projected on, so their neighbours' counts and shares take in part of that weight.", "The d shells of Pa and Pu are wide enough to take in part of the neighbours' states, so their weight in the filled states can be too high.", "The remaining notes are on the crystal's structure and ground state.", "Few compounds of Pa have been made, so a missing competing phase is likelier than usual.", "A partly filled 5f shell has several states in r²SCAN, and a calculation can end in one that is up to 0.1 eV per atom above the lowest, with another gap and another ranking of the magnetic orders.", "r²SCAN puts the filled 5f levels of plutonium too high and the empty ones too low, so the real gap may be much wider than r²SCAN's, as it was by 1.5 to 2 eV in our tests of three dioxides.", "r²SCAN can choose the wrong magnetic order, or give one to a crystal that really has none."], "caution": "The crystal's structure or ground state is in some doubt; see the notes after the results.", "values": {"filled_shells": {"Pa 6d": {"electrons_per_atom": 1.5, "centre_eV": -3.85, "lower_mark_eV": -5.0, "upper_mark_eV": -2.0}, "Pa 5f": {"electrons_per_atom": 1.4, "centre_eV": -2.35, "lower_mark_eV": -4.0, "upper_mark_eV": -1.1}, "Pu 6d": {"electrons_per_atom": 1.3, "centre_eV": -4.04, "lower_mark_eV": -5.1, "upper_mark_eV": -2.3}, "Pu 5f": {"electrons_per_atom": 4.8, "centre_eV": -1.16, "lower_mark_eV": -3.2, "upper_mark_eV": -0.3}, "O 2p": {"electrons_per_atom": 4.6, "centre_eV": -2.82, "lower_mark_eV": -4.7, "upper_mark_eV": -1.2}}, "shares_within_0.3_eV_of_the_valence_band_top_percent": {"Pu 5f": 67, "O 2p": 27, "Pa 5f": 2, "Pu 6d": 1, "Pa 6d": 1, "the rest": 3}, "shares_within_0.3_eV_of_the_conduction_band_bottom_percent": {"Pu 5f": 89, "O 2p": 5, "Pa 5f": 3, "Pa 6d": 1, "the rest": 1}, "shares_of_the_highest_filled_state_percent": {"Pu 5f": 62, "O 2p": 30, "Pa 5f": 3, "Pu 6d": 1, "Pa 6d": 1, "the rest": 3}, "shares_of_the_lowest_empty_state_percent": {"Pu 5f": 95, "O 2p": 2, "Pa 5f": 2, "Pa 6d": 1, "the rest": 1}}, "structure": {"cell": {"a": 3.86, "c": 31.298}, "sites": [["Pa", "6c", 0, 0, 0.4333], ["Pu", "3a", 0, 0, 0], ["O", "3b", 0, 0, 0.5], ["O", "6c", 0, 0, 0.0731], ["O", "6c", 0, 0, 0.2212], ["O", "6c", 0, 0, 0.3583]], "relaxed_in": "r²SCAN", "starting_structure": "a calculated one from the Alexandria database"}, "ground_state": {"method": "r²SCAN", "program": "our DFT code", "energy_above_hull_meV_per_atom": 3, "magnetic_order": "antiferromagnetic"}, "notes_on_the_results": {"notes": ["The remaining notes are on the crystal's structure and ground state.", "The ground state's moments on plutonium are the spins alone, without the orbital moments that spin–orbit coupling brings. The real moments on plutonium, and their order, may be quite different, or they may vanish.", "A distortion to a lower symmetry strains the crystal by up to 0.4% and shifts atoms by up to 0.02 Å, which is averaged out in the structure that is given."]}, "run_times": {"this_property": ["Our DFT code, r²SCAN single point with density of states (20 atoms, 84 k-points, 756-point k-mesh for the density of states, spin-polarised): 2.9 min on 16 vCPUs (Intel Xeon)."]}}